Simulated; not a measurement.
{"formula": "PdSe2", "space_group": "Pa-3", "property": "optical response and colour of a metal", "method": {"name": "r²SCAN", "program": "dft", "known_error": "In our tests on 21 metals, its reflectance near 633 nm missed the measured one by 4 percentage points in the median, but by 19 to 28 in copper, TiN and AuAl₂, and in an earlier test by 38 in VN."}, "notes": ["The spectrum is that of independent particles, without local fields or spin–orbit coupling. The free electrons' damping isn't calculated, but taken as 0.1 eV. The transitions between bands are smeared by 0.1 eV, and their lifetimes, which would smooth peaks and dips, are left out.", "A reflectance is a flat surface's at normal incidence, and the colour is that of its mirror reflection in daylight. They and ε are means over polarisations. The film is free-standing and has that mean ε, and the sunlight is AM1.5G. The sphere is far smaller than the wavelength, and a value for a range is a mean over photon energy. The dip is the lowest clear local minimum from 390 to 750 nm, and its place is only rough.", "The lowest plasmon is taken as the first energy at which ε₁ rises through zero with an ε₂ under 2, or under 5 if that zero is sharp. The strongest peak of energy loss can lie far higher. Over 8 eV ε₁ often grazes zero, so the plasmon can be many eV wide, and another zero could have counted. Its energy hasn't been tested against measurement."], "caution": "The crystal's structure or ground state is in some doubt; see the notes after the results.", "structure": {"cell": {"a": 6.237}, "sites": [["Pd", "4a", 0, 0, 0], ["Se", "8c", 0.3893, 0.3893, 0.3893]], "relaxed_in": "r²SCAN", "starting_structure": "a calculated one from the Materials Cloud three-dimensional crystals database, as copied in the data set Massive Atomic Diversity"}, "values": {"unscreened_plasma_energy_of_free_electrons_eV": 3.5, "lowest_plasmon_eV": 19.92, "interband_onset_eV": null, "reflectance_percent": {"450 nm": 47, "550 nm": 42, "633 nm": 39, "650 nm": 40}, "permittivity_at_633_nm": {"ε1": 2.4, "ε2": 10}, "dip_in_reflectance": {"wavelength_nm": 630, "reflectance_percent": 39}, "interband_ε2": {"0.5 eV": 87, "0.75 eV": 42, "1 eV": 21, "1.25 eV": 13, "1.5 eV": 9.1, "2 eV": 11, "3 eV": 9.0, "5 eV": 5.4}, "colour_CIELAB": {"L*": 71, "a*": -1, "b*": -6, "C*": 6}, "sunlight_absorbed_by_an_opaque_piece_percent": 47, "daylight_through_a_10_nm_film_percent": 35, "absorption_of_a_small_sphere_in_water_um2_per_um3": {"400 to 700 nm": 20, "700 to 1350 nm": 9.6}, "mean_interband_ε2_from_800_to_2500_nm": 30}, "ground_state": {"method": "r²SCAN", "program": "dft", "energy_above_hull_meV_per_atom": 43, "magnetic_order": "none"}, "notes_on_the_results": {"notes": ["The mean ε₁ first rises through zero at 1.53 eV, but with an ε₂ of 9.8 that is too damped to count as a plasmon. The lowest zero that is sharp, or has little loss, is the plasmon at 19.92 eV.", "Up to 8 eV, the mean ε₂ of the transitions between bands has local peaks of 14 at 2.5 eV and 7.4 at 7.2 eV. It is already over 1 at 0.3 eV, the lowest energy that is looked at, so no onset is given. A clear window, in which it stays under 1 just above the plasmon, is looked for only where the plasmon lies under 5 eV.", "Between 0.5 and 5 eV, a small sphere of it in water absorbs with its most prominent peak at 3.26 eV, where its cross-section for each volume is 43 μm² per μm³ and ε is −0.46 + 6.6i. By 5 eV that cross-section has risen further, to 63. The sphere's plasmon needs ε₁ near −3.5 and a small ε₂.", "The remaining notes are on the crystal's structure and ground state.", "The crystal lies 43 meV per atom above another structure of this formula, a measured one (COD 1539273) in space group Pbca."]}, "run_times": {"this_property": ["r²SCAN single point with independent-particle optics (12 atoms, 250 k-points, 90 empty bands): 19 min on 4 vCPUs (AMD EPYC)."]}}